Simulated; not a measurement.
{"film": "amorphous Ga–Zn oxide (Ga:Zn = 2:1)", "defect": "one H in an oxygen vacancy", "method": "Plane-wave PAW DFT in VASP 6.6.1, with the potentials In_d, Ga_d_GW, Zn, O and H, at 450 eV, in a periodic amorphous cell of about 72 metal atoms, made self-consistent at the one k-point (¼, ¼, ¼). Each run begins with a rough one in PBEsol, which in a charged cell gives a BRMIX warning, as it starts from neutral atoms. Every run is a single point at a structure that r²SCAN relaxed in our DFT code, in a cell that a learned potential had quenched. A defect's structure is a minimum from a search about one site. It needn't be the lowest there, nor its charge the stable one. The cell has one defect for about 100 O, and a uniform background cancels any charge. Its O are matched to the perfect film's by the least movement, which also names any vacant site, and a distance from the defect is from the nearest of that site and its H. r²SCAN and LAK are meta-GGAs, and HSE06 is a screened hybrid. A shift is a core electron's binding energy, as XPS sees it, less its element's mean in the perfect cell. An initial-state shift has no hole, and is that of the depth of r²SCAN's 1s level, for the metals too. A shift with the hole comes from the cost in total energy of taking an electron from one atom's O 1s, In 3d, Ga 2p or Zn 2p shell and out of the cell, while the valence electrons relax, without spin, and the atoms and the other core electrons are held. That cost less the 1s level's depth is set against its mean over eight O, or two atoms of that metal, drawn at random from the perfect cell, and the difference is added to the initial-state shift. A defect's cell is aligned with the perfect one on the levels of the half of the atoms that lie furthest from the defect. The atoms described are any hydroxyl's O, the nearest metal to any H on metal and, where electrons are trapped, the nearby metal or pair of metals whose spheres gain most s electrons in r²SCAN. Beside an H, those must also match the metals that hold the electrons in our DFT code. If that leaves no O or no metal, the most changed one is added, which is that within 4 Å whose 1s level the defect moves most, up or down. In, Ga and Zn count as bonded to O within 2.65, 2.35 and 2.5 Å, and to H within 2.45, 2.2 and 2.25, and H to O within 1.3.", "film's_making": "The film is modelled by 8 cubic, periodic and stoichiometric cells of 168 atoms, with no surface and no hydrogen of their own. A learned potential cooled each from a melt, at 10 K/ps from 1,900 to 700 K, at no pressure. r²SCAN relaxed the cells to zero pressure, though a cube keeps a shear stress of about 1 GPa, and aged them: it put a vacancy (neutral, and +2) or a proton at each O, or a hydride beside each metal atom, relaxed, undid that and relaxed again, and kept any form that was over 0.04 eV lower with no O–O or metal–metal bond. A wider search can still find lower ones. A sputtered or ALD film isn't made so, and its structure may differ.", "known_errors": "An initial-state shift can have the wrong sign beside a defect: in our first 450 or so defects, r²SCAN's hole added 0.4 to 1.0 eV at a hydroxyl, and took 0.3 to 1.0 eV from a metal with trapped electrons, 0.2 ± 0.1 from a hydride's metal and 0.1 ± 0.2 from an O beside a vacancy. Beside a charged defect that was alone, with no free carriers, the shifts would be roughly 0.2 eV higher for each positive charge and lower for each negative one, which can be 100% of them, and that isn't added. The few drawn atoms leave the zero of the shifts with a hole unsure by about 0.04 eV, or 8% of a shift of 0.5 eV. In five defects' cells, a cutoff of 600 eV or four k-points moved r²SCAN's shifts by at most 0.01 eV, or 2% of their mean size. Between gases, such shifts were within about 5% of those of PySCF with all electrons, though each metal had only two or three gases. No larger cell was tried, and no second code has repeated a film.", "lab_check": "Against hydroxyls' measured O 1s shifts in eight crystalline hydroxides and oxyhydroxides, r²SCAN's were 14% (0.16 eV) off on average, mostly too small, which passes our bar of 25%. LAK's and HSE06's were 12% off. In amorphous InGaZnO₄, ZnGa₂O₄ and ZnAl₂O₄, seven separations of O 1s from a metal's line, less the same in that metal's own oxide, were 92% (0.23 eV) off in r²SCAN, which misses that bar, though the sources themselves scatter by 0.1 to 0.3 eV. The shifts of metal–metal bonds in GaSe and InSe had the right sign and were 33% too small, but are too few for a test. No shift at a vacancy or a hydride was checked.", "series": "XPS shifts: single H atoms in oxygen vacancies in amorphous Ga–Zn oxide (Ga:Zn = 2:1)", "cell": {"name": "cell 2, site 149", "atoms_with_no_defect": "Ga48 Zn24 O96", "side_Å": 12.77, "film's_density_g/cm³": 5.08}, "charge": "−1", "hydrogen_is": "H on metal", "metals_about_the_vacant_site_in_the_perfect_film": "Ga3", "atoms_within_4_Å_of_the_defect_or_described_below,_by_their_numbers_in_this_cell,_xyz_in_Å": "the vacant site: 0.41 -0.08 -0.24; H 167: 0.00 0.00 0.00; Ga 15: -0.67 -1.41 0.45; Ga 7: -0.72 2.21 0.41; O 95: 2.14 -1.65 -0.71; Ga 45: 2.18 -1.07 1.03; Ga 25: 2.10 -0.38 -2.04; O 102: 0.66 -1.58 1.93; O 108: -2.27 -1.16 -0.66; O 90: 0.28 2.59 -1.07; O 85: -2.39 1.49 0.11; O 115: 0.50 -1.26 -2.88; O 140: 0.13 2.09 2.01; O 142: 2.80 0.63 1.25; O 113: -1.95 -1.13 1.94; Zn 62: -1.55 -0.92 -2.40; O 144: -0.33 -3.03 -0.39; Ga 40: 1.87 2.02 -1.91; Ga 33: -3.04 -0.15 0.68; Zn 49: 1.09 -3.01 -1.64; Zn 64: -0.34 -0.53 3.39", "about_this_form": ["Its H is bonded as at charge +1, and metals nearby trap the two further electrons. Except in Ga-rich films with no In, such forms nearly always lie over their site's form at +1 in HSE06, even with the Fermi level at the conduction edge."], "atoms": [{"line": "O 1s of atom 95", "is": "the most changed O within 4 Å", "neighbours_(and_how_many_O_each_metal_has)": "Ga at 1.84 Å (4 O), Ga at 1.84 Å (3 O), Zn at 1.96 Å (4 O)", "from_the_defect_Å": 2.39, "in_the_perfect_film": "Ga at 1.83 Å (4 O), Ga at 1.91 Å (4 O), Zn at 1.93 Å (4 O)", "moved_from_there_Å": 0.26, "initial-state_shift_in_r²SCAN_eV": -0.46, "of_which_the_change_from_the_perfect_film_eV": -0.41, "shift_with_the_hole_eV": {"r²SCAN": -0.49, "LAK": -0.5, "HSE06": -0.51}}, {"line": "Ga 2p of atom 15", "is": "the nearest metal to an H on metal", "neighbours": "O at 1.86, 1.97, 1.99 and 1.99 Å; H at 1.62 Å; nearest metal Ga at 2.69 Å", "from_the_defect_Å": 1.62, "in_the_perfect_film": "O at 1.85, 1.90, 1.94, 1.96 and 1.99 Å; nearest metal Ga at 2.75 Å", "moved_from_there_Å": 0.11, "initial-state_shift_in_r²SCAN_eV": -0.6, "of_which_the_change_from_the_perfect_film_eV": -0.17, "shift_with_the_hole_eV": {"r²SCAN": -0.83, "LAK": -0.81, "HSE06": -0.89}}, {"line": "Ga 2p of atom 25", "is": "a metal with a share of the trapped electrons", "neighbours": "O at 1.84, 1.89 and 2.01 Å; nearest metal Ga at 2.42 Å", "from_the_defect_Å": 2.49, "in_the_perfect_film": "O at 1.82, 1.83, 1.83 and 1.93 Å; nearest metal Ga at 2.88 Å", "moved_from_there_Å": 0.69, "s_electrons_gained_in_r²SCAN": 0.11, "initial-state_shift_in_r²SCAN_eV": -0.11, "of_which_the_change_from_the_perfect_film_eV": -0.1, "shift_with_the_hole_eV": {"r²SCAN": -0.53, "LAK": -0.54, "HSE06": -0.58}}, {"line": "Ga 2p of atom 40", "is": "a metal with a share of the trapped electrons", "neighbours": "O at 1.88, 1.89 and 1.90 Å; nearest metal Ga at 2.42 Å", "from_the_defect_Å": 3.06, "in_the_perfect_film": "O at 1.83, 1.83, 1.84 and 1.87 Å; nearest metal Zn at 2.95 Å", "moved_from_there_Å": 0.49, "s_electrons_gained_in_r²SCAN": 0.07, "initial-state_shift_in_r²SCAN_eV": -0.09, "of_which_the_change_from_the_perfect_film_eV": -0.07, "shift_with_the_hole_eV": {"r²SCAN": -0.46, "LAK": -0.49, "HSE06": -0.49}}], "other_atoms_within_4_Å": {"columns": "the atom (and its neighbours), its distance from the defect in Å, its initial-state shift in r²SCAN, and the change in that from the perfect film, in eV", "rows": ["Ga 7 (4 O) 2.36 -0.23 0.08", "Ga 45 (4 O) 2.39 -0.58 -0.23", "O 102 (Ga2Zn2) 2.58 -0.46 -0.04", "O 108 (Ga2Zn) 2.63 -1.14 -0.20", "O 90 (Ga2Zn) 2.81 0.08 -0.16", "O 85 (Ga2Zn) 2.82 -0.52 -0.05", "O 115 (Ga2Zn2, was Ga2Zn) 2.89 0.47 0.15", "O 140 (Ga2Zn) 2.90 -0.50 0.05", "O 142 (Ga2) 2.91 -0.48 -0.23", "O 113 (Ga2Zn2) 2.98 -0.06 -0.15", "Zn 62 (4 O) 3.00 0.02 0.23", "O 144 (Ga2Zn) 3.04 -0.72 -0.32", "Ga 33 (4 O, was 5 O) 3.11 -0.30 -0.13", "Zn 49 (4 O) 3.32 0.28 -0.18", "Zn 64 (5 O) 3.44 -0.32 -0.13"]}, "initial-state_shifts_in_r²SCAN_of_the_cell's_95_O": {"mean_change_from_the_perfect_film_of_the_10_within_4_Å_eV": -0.13, "greatest_eV": {"here": 0.68, "at_the_same_sites_in_the_perfect_film": 0.93}, "number_over_+0.8_eV": {"here": 0, "at_the_same_sites_in_the_perfect_film": 3}}, "rough_addition_to_the_shifts_beside_the_defect_if_it_were_alone,_with_no_background_or_free_carriers,_as_a_point_charge_in_the_film's_calculated_static_permittivity_eV": -0.26, "mean_seconds_for_one_hole_on_16_vCPUs,_with_the_last_two_starting_from_r²SCAN's_orbitals": {"the start in PBEsol": 310, "r²SCAN": 379, "LAK": 405, "HSE06": 3138}, "run_times": ["r²SCAN ground state, with core levels and field gradients, in VASP, 2 runs (168 atoms): 451 to 809 s each on 16 vCPUs (AMD EPYC, Intel Xeon).", "single points with a core hole in r²SCAN, then LAK, then HSE06, in VASP, 4 runs (168 atoms): 3,013 to 4,769 s each on 16 vCPUs (AMD EPYC, Intel Xeon).", "LAK ground state, with core levels and field gradients, in VASP (168 atoms): 804 s on 16 vCPUs (AMD EPYC).", "HSE06 ground state, with core levels and field gradients, in VASP (168 atoms): 3,361 s on 16 vCPUs (AMD EPYC)."]}